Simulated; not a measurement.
{"formula": "Cu2AuGa", "space_group": "Pmmn", "property": "plasma frequency and Fermi velocity", "method": {"name": "r²SCAN", "program": "The DFT code and BoltzTraP2 26.3.1", "known_error": "In our tests on 28 metals, its plasma frequencies missed the measured ones by 13% in the median and were mostly too high, most of all in the magnets Fe and FeSn, at 1.7 and 2.6 times the measured."}, "notes": ["BoltzTraP2 interpolated the bands from 2070 irreducible k-points. The sums over the Fermi surface are at 300 K, without spin–orbit coupling. The plasma frequency is Drude's, unscreened. All electrons are taken to have one mean free path λ, which isn't calculated. Correlations that make electrons heavier are left out."], "structure": {"origin_choice": 2, "cell": {"a": 4.28, "b": 5.405, "c": 4.773}, "sites": [["Cu", "4e", 0.25, 0.005, 0.1507], ["Au", "2a", 0.25, 0.25, 0.6498], ["Ga", "2b", 0.25, 0.75, 0.6928]], "relaxed_in": "r²SCAN", "starting_structure": "a calculated one from the Open Quantum Materials Database"}, "values": {"plasma_frequency_eV": 7.68, "rms_fermi_velocity_1e5_m_per_s": 10.2, "resistivity_times_mean_free_path_1e-16_ohm_m2": 8.93, "lowest_plasma_frequency_eV": 6.94, "highest_plasma_frequency_eV": 8.51, "resistivity_times_mean_free_path_along_best_axis_1e-16_ohm_m2": 7.63, "resistivity_times_mean_free_path_along_worst_axis_1e-16_ohm_m2": 10.5}, "ground_state": {"method": "r²SCAN", "program": "dft", "energy_above_hull_meV_per_atom": 6, "magnetic_order": "none"}, "notes_on_the_results": {"notes": ["The plasma frequency is 8.51 eV along a, 7.51 along b and 6.94 along c, with a root mean square of 7.68. On their own k-mesh, these sums have 0.30 states per eV and atom at the Fermi level.", "The resistivity times λ is 7.63 × 10⁻¹⁶ Ω m² along a, 9.16 along b and 10.5 along c, with a harmonic mean of 8.93."]}, "run_times": {"this_property": ["r²SCAN single point with band energies (8 atoms, 420 k-points, bands at 128 k-points): 23 s on 4 vCPUs (AMD EPYC).", "r²SCAN single point with band energies, 7 runs (8 atoms, 420 k-points): from 8 s (bands at 305 k-points) to 27 s (bands at 1,035 k-points) on 16 vCPUs (AMD EPYC), summing to 1.8 min.", "BoltzTraP2, band interpolation and Boltzmann transport, 4 runs (8 atoms, 4 bands): from 7 s (128 irreducible k-points) to 37 s (2,070 irreducible k-points) on 4 vCPUs (AMD EPYC), summing to 65 s.", "Together these used 34 vCPU-minutes."]}}